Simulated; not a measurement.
{"formula": "Ca6Br5Cl7", "space_group": "Amm2", "property": "band gap", "method": {"name": "HSE06, without phonons or spin–orbit coupling, but for the values that name the coupling", "program": "dft"}, "structure": {"cell": {"a": 12.661, "b": 8.936, "c": 9.54}, "sites": [["Ca", "2a", 0, 0, 0], ["Ca", "2b", 0.5, 0, 0.4848], ["Ca", "4c", 0.1617, 0, 0.4815], ["Ca", "4c", 0.3329, 0, 0.9832], ["Br", "2a", 0, 0, 0.6919], ["Br", "4c", 0.3308, 0, 0.6836], ["Br", "4c", 0.3318, 0, 0.2835], ["Cl", "2a", 0, 0, 0.2906], ["Cl", "4e", 0.5, 0.1953, 0.9836], ["Cl", "8f", 0.1653, 0.1957, 0.9883]], "relaxed_in": "r²SCAN+rVV10", "starting_structure": "a calculated one from the Alexandria database"}, "values": {"band_gap_eV": 6.24, "gap_type": "direct", "valence_top_at": "Γ", "conduction_bottom_at": "Γ", "least_direct_gap_eV": 6.24, "band_gap_with_spin_orbit_eV": 6.21}, "ground_state": {"method": "r²SCAN+rVV10", "program": "dft", "energy_above_hull_meV_per_atom": 15, "band_gap_eV": 5.36, "magnetic_order": "none"}, "notes_on_the_results": {"notes": ["The gap with spin–orbit coupling is HSE06's, less the 0.03 eV that the coupling takes from the gap in r²SCAN on this structure."], "on_the_method": {"known_error": "In our tests on 19 halides to which it gave over 6 eV, HSE06 was 2 eV narrower than the measured gap on average."}}, "run_times": {"this_property": ["HSE06 single point with band energies (18 atoms, 16 k-points, bands at 6 k-points): 53 s on 16 vCPUs (Intel Xeon).", "r²SCAN single point, 2 runs (18 atoms): 19 s (18 k-points) and 42 s (72 k-points) on 4 vCPUs (Intel Xeon).", "r²SCAN single point with band energies (18 atoms, 18 k-points, bands at 41 k-points): 32 s on 16 vCPUs (Intel Xeon).", "r²SCAN single point with band energies (18 atoms, 18 k-points, bands at 4 k-points): 23 s on 4 vCPUs (Intel Xeon).", "r²SCAN+SOC single point with band energies (18 atoms, 18 k-points, with a search for the band edges over many further k-points): 2.6 min on 16 vCPUs (Intel Xeon).", "Together these used 70 vCPU-minutes.", "Of these, the runs added for a study of the band edges with spin–orbit coupling (methods run: r²SCAN, r²SCAN+SOC) used 56 vCPU-minutes.", "A calculation may also rest on runs that weren't added for it."]}}